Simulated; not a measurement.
{"formula": "C12H14AgF6N6P", "space_group": "C2/c", "property": "surface energy and band edges", "of": {"face": "(2 0 -1)", "terminations": ["Ag, with H at 0.24 Å, F (out of HF) at 0.49 Å, C at 0.73 Å, N at 0.89 Å, HF (out of CH2F) at 1.08 Å, C at 1.21 Å, C at 1.50 Å, H at 1.62 Å, CHNPF2 (out of C2H2N2PF2) at 1.90 Å, N at 2.45 Å, CHF (out of CH2F) at 2.71 Å, H at 3.15 Å, HF at 3.28 Å, C at 3.39 Å and Ag at 3.77 Å beneath it as cut", "H, with C at 0.49 Å, N at 0.66 Å, H (out of CH2F) at 0.86 Å, C at 0.97 Å, C at 1.26 Å, H at 1.38 Å, CHN (out of C2H2N2PF2) at 1.68 Å, N at 2.21 Å, CH (out of CH2F) at 2.47 Å, H at 2.92 Å, H (out of HF) at 3.05 Å, C at 3.16 Å and H at 3.77 Å beneath it as cut"]}, "method": {"name": "r²SCAN+rVV10 on a slab", "program": "dft"}, "notes": ["The cut isn't flat, but goes round some atoms.", "The cut breaks 2.0 Ag–N (2.11 Å) bonds per nm², besides 2.0 Ag–N (2.97 Å) contacts, for the two new faces together.", "The slab's two sides differ, so its energy and stress are their means, and any pair of numbers is in the order of the terminations.", "The slab is bare and stoichiometric. A learned potential (PET-OMat) chose its cut.", "The remaining notes are on the crystal's structure and ground state.", "r²SCAN+rVV10 puts Cu's and Ag's filled d levels too high, so such a compound's gap is typically 0.6 to 1.1 eV too narrow, and can close."], "caution": "Some of these results are doubtful; see the notes after them.", "structure": {"cell": {"a": 15.405, "b": 6.418, "c": 15.743, "beta": 106.89}, "sites": [["Ag", "4c", 0.25, 0.25, 0], ["C", "8f", 0.0322, 0.0575, 0.4277], ["C", "8f", 0.0562, 0.1459, 0.0621], ["C", "8f", 0.1524, 0.1563, 0.5619], ["C", "8f", 0.1632, 0.3513, 0.5248], ["C", "8f", 0.2227, 0.0644, 0.3485], ["C", "8f", 0.2363, 0.2546, 0.3125], ["P", "4e", 0, 0.5687, 0.25], ["N", "8f", 0.0949, 0.0073, 0.5143], ["N", "8f", 0.2028, 0.1074, 0.6444], ["N", "8f", 0.2256, 0.4856, 0.5696], ["H", "8f", 0.0174, 0.0873, 0.8901], ["H", "8f", 0.0438, 0.2899, 0.0232], ["H", "8f", 0.063, 0.1622, 0.3906], ["H", "8f", 0.1041, 0.1779, 0.1264], ["H", "8f", 0.1227, 0.3998, 0.4596], ["H", "8f", 0.1722, 0.0467, 0.8131], ["H", "8f", 0.1955, 0.2975, 0.2463], ["F", "4e", 0, 0.317, 0.25], ["F", "4e", 0, 0.8202, 0.25], ["F", "8f", 0.0559, 0.4323, 0.6774], ["F", "8f", 0.0947, 0.4298, 0.8298]], "relaxed_in": "r²SCAN+rVV10", "starting_structure": "a measured one from the Crystallography Open Database", "slab": {"atoms": 240, "thickness_A": 22.6, "surface_cell": {"a": 6.42, "b": 15.72, "gamma": 78.2}}}, "values": {"mean_surface_energy_J_per_m2": null, "ionisation_energy_eV": null, "electron_affinity_eV": null}, "ground_state": {"method": "r²SCAN+rVV10", "program": "dft", "energy_above_hull_meV_per_atom": 222, "magnetic_order": "none"}, "notes_on_the_results": {"notes": ["As cut, the slab has an electric field inside, from a polar cut or from charge that passes between its sides, and it wasn't relaxed. Another termination of this face needn't have one. Such a field tilts a slab's levels, and makes its energy depend on its thickness. So its figures are unreliable, and none is given as a value.", "The remaining notes are on the crystal's structure and ground state.", "Its volume ends 5% smaller than in the measured structure from which it began. The calculation leaves out thermal and zero-point expansion."], "on_the_method": {"known_error": "None applies, since it gives no value."}}, "run_times": {"this_property": ["The learned potential PET-OMat, first guess at the structure, which DFT may not use (80 atoms): 42 s on 4 vCPUs (AMD EPYC).", "The learned potential PET-OMat, screening and relaxations of candidate slabs, 8 runs: from 9 s (at most 128 atoms) to 26 min (at most 200 atoms, 7 faces) on 16 vCPUs, summing to 64 min.", "r²SCAN+rVV10 single point, 19 runs: from 17 s (80 atoms, 30 k-points) to 12 min (240 atoms, 28 k-points, cell with vacuum) on 16 vCPUs, summing to 73 min.", "r²SCAN+rVV10 relaxation in a fixed cell, 4 runs (cell with vacuum): from 2.0 min (160 atoms, 6 k-points, 13 steps) to 20 min (240 atoms, 18 k-points, 25 steps) on 16 vCPUs, summing to 29 min.", "r²SCAN+rVV10 single point with band energies, 2 runs: 9 s (80 atoms, 15 k-points, bands at 1 k-point) and 10 min (240 atoms, 36 k-points, bands at 14 k-points, cell with vacuum) on 16 vCPUs (AMD EPYC).", "HSE06 single point with band energies (80 atoms, 15 k-points, bands at 2 k-points): 41 s on 32 vCPUs (AMD EPYC).", "Together these used 48 vCPU-hours.", "These runs were for 6 cuts of its faces together."]}}